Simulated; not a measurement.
{"formula": "SrTcO3", "space_group": "Pnma", "property": "dielectric response", "method": {"name": "r²SCAN finite displacements for the vibrations and the Born charges, by forces and Berry phases, and HSE06 perturbation theory for the electronic permittivity, at 0 K, in its magnetic order", "program": "dft", "known_error": "In our tests of this method on magnetic insulators in which HSE06 gave a value, most of them with a U, the electronic permittivity was typically 5% from the measured one (12 crystals, whose mean errors reached 10%), and the static one typically 7% (15, many measured at room temperature, whose mean errors reached 21%), but no tested crystal had a moment on a 4d or 5d metal."}, "notes": ["Perturbation theory here doesn't take r²SCAN with spin, so the electronic permittivity is HSE06's, on the same structure.", "The indices and the reflectance, at normal incidence, hold well below the gap and above the vibrations, and the polarisability is by Clausius and Mossotti's relation. A single permittivity is a mean over directions, and the single index and the reflectance follow from the mean electronic permittivity. The principal indices are listed lowest first, and the birefringence is their spread.", "Tensors have x along a and y in the plane of a and b, and a Born tensor is that of the atom at its site's listed position, with a row for each direction of the field. An element's sites are numbered in the structure's order.", "The listed frequencies are harmonic, at Γ and transverse, with each degenerate set given once. Stability away from Γ wasn't calculated.", "The remaining notes are on the crystal's structure and ground state.", "r²SCAN can choose the wrong magnetic order, or give one to a crystal that really has none."], "caution": "Some of these results are doubtful; see the notes after them.", "structure": {"cell": {"a": 5.58, "b": 7.903, "c": 5.611}, "sites": [["Sr", "4c", 0.0148, 0.25, 0.4976], ["Tc", "4a", 0, 0, 0], ["O", "4c", 0.4962, 0.25, 0.5498], ["O", "8d", 0.2283, 0.5258, 0.7284]], "relaxed_in": "r²SCAN", "starting_structure": "a calculated one from the Materials Project"}, "values": {"static_permittivity": 22.1, "electronic_permittivity": 6.1, "ionic_permittivity": 16.0, "refractive_index": 2.47, "principal_refractive_indices": [2.466, 2.47, 2.475], "birefringence": 0.009, "reflectance_below_the_gap": 0.18, "electronic_polarisability_Å3_per_formula_unit": 9.3, "static_permittivity_tensor": [[23.0, 0, 0], [0, 22.2, 0], [0, 0, 21.2]], "electronic_permittivity_tensor": [[6.08, 0, 0], [0, 6.1, 0], [0, 0, 6.12]], "born_charges_e": [{"site": "Sr", "mean": 2.59, "tensor": [[2.58, 0, 0.12], [0, 2.58, 0], [0.1, 0, 2.62]]}, {"site": "Tc", "mean": 6.23, "tensor": [[6.17, 0.01, -0.24], [0, 6.23, -0.41], [0.27, 0.46, 6.28]]}, {"site": "O1", "mean": -2.94, "tensor": [[-1.55, 0, -0.03], [0, -5.58, 0], [0, 0, -1.69]]}, {"site": "O2", "mean": -2.94, "tensor": [[-3.6, 0.04, 2.0], [0.03, -1.61, 0.03], [1.96, 0.01, -3.6]]}], "infrared_active_frequencies_cm-1": [112, 120, 141, 143, 148, 157, 232, 244, 275, 284, 301, 303, 305, 315, 324, 331, 332, 338, 372, 386, 445, 534, 544, 550, 557], "permittivity_that_each_adds": [0.11, 0.5, 0.68, 1.42, 0.83, 0.95, 0.01, 0.0, 0.03, 0.04, 0.2, 0.02, 0.12, 0.92, 2.04, 1.42, 0.77, 1.5, 0.01, 0.03, 0.02, 0.05, 1.57, 1.43, 1.36], "other_optical_frequencies_cm-1": [73, 84, 94, 96, 111, 114, 140, 143, 147, 159, 173, 191, 198, 248, 276, 287, 288, 300, 301, 331, 373, 383, 388, 416, 532, 547, 686, 686, 689, 754, 769, 780], "highest_polar_longitudinal_frequency_cm-1": 779}, "ground_state": {"method": "r²SCAN", "program": "dft", "energy_above_hull_meV_per_atom": 0, "magnetic_order": "antiferromagnetic"}, "notes_on_the_results": {"notes": ["Of the 16.0 that the ions add to the mean permittivity, 2.04 comes from the vibration at 324 cm⁻¹ (kinetic energy 71% O and 29% Tc), 1.57 from that at 544 cm⁻¹ (95% O) and 1.50 from that at 338 cm⁻¹ (83% O and 16% Tc). The lowest vibration that adds 0.1 or more is at 112 cm⁻¹ (88% Sr and 10% Tc), and adds 0.11. The polar vibrations' mean frequency, weighted by what each adds and taken over inverse squares, is 229 cm⁻¹.", "The lowest optical vibration's kinetic energy is 56% Sr and 44% O, and the highest one's 100% O.", "Where the gap without exact exchange is narrow or closed, as it is here, HSE06's electronic permittivity can be far off.", "Whether it has a gap depends on its magnetic state, since it is a metal in at least one other that was tried.", "The structure's symmetry forbids piezoelectricity.", "For comparison, the crystal was relaxed again and calculated wholly in PBEsol, with a U of 3.5 eV on Tc. Its volume there is 0.9% smaller. Its gap on the k-mesh is then 1.90 eV. That gives a mean electronic permittivity of 6.87 and a static one of 21.0, with the lowest vibration at 85 cm⁻¹. That relaxation, and any run in PBEsol with phonons or Berry phases, count in this record's times, but not in its values.", "The remaining notes are on the crystal's structure and ground state.", "Without a U, the gap in r²SCAN of a compound with moments on an open d shell can be several times too narrow."]}, "run_times": {"this_property": ["r²SCAN finite-difference Γ-point phonons with their ground state (20 atoms, 96 k-points, spin-polarised): 6.4 min on 16 vCPUs (AMD EPYC).", "r²SCAN single point with Berry-phase polarisation, 18 runs (20 atoms, 245 k-points, spin-polarised): 20 s to 1.9 min each on 16 vCPUs, summing to 16 min.", "HSE06 single point (20 atoms, 36 k-points, spin-polarised): 43 s on 16 vCPUs (AMD EPYC).", "HSE06 DFPT permittivity and Born charges with their ground state (20 atoms, 36 k-points, further k-points of its own for the field's response, spin-polarised): 9.1 min on 32 vCPUs (AMD EPYC).", "PBEsol+U single point (20 atoms, 36 k-points, spin-polarised): 15 s on 4 vCPUs (AMD EPYC).", "PBEsol+U single point (20 atoms, 150 k-points, spin-polarised): 15 s on 16 vCPUs (AMD EPYC).", "PBEsol+U relaxation (20 atoms, 36 k-points, spin-polarised, 5 steps): 14 s on 16 vCPUs (AMD EPYC).", "PBEsol+U single point with band energies, 3 runs (20 atoms, 150 k-points, spin-polarised): from 21 s (bands at 38 k-points) to 25 s (bands at 97 k-points) on 16 vCPUs (AMD EPYC), summing to 70 s.", "PBEsol+U DFPT Γ-point phonons, permittivity and Born charges with their ground state (20 atoms, 72 k-points, further k-points of its own for the field's response, spin-polarised): 6.6 min on 16 vCPUs (Intel Xeon).", "Together these used 13 vCPU-hours."]}}